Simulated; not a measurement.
{"material": "amorphous As₂₄Se₃₉Te₃₇", "nominal_atomic_percent": {"As": 24.0, "Se": 39.0, "Te": 37.0}, "how_its_cells_were_made": "A learned potential (a NEP) cooled 6 melts of about 100 atoms (starting temperature 1200 K) at 0.7 K/ps, under 0.3 GPa, and another, PET-MAD, annealed them. VASP, in r²SCAN+rVV10 without spin, then relaxed each glass's atoms and volume at 0 K. The melts were cooled under a load, which was chosen to bring six trial glasses near their measured densities. So fast a quench leaves more disorder than a real glass has, and the composition may really crystallise or unmix.", "cells": 6, "density": {"method": "The volume that VASP's r²SCAN+rVV10 gave after the learned potential's quench.", "known_error": "It was about 4% under the measured density in 32 chalcogenide glasses and films.", "g_per_cm3": 4.95}, "thermal_conductivity": {"method": "Calculated by the harmonic theory of Allen and Feldman, in r²SCAN+rVV10 without spin, by our plane-wave PAW DFT code. That relaxed each cell's atoms again at its volume, to 0.003 eV/Å, and found its force constants by perturbation theory, at 300 eV and Γ. They were interpolated to 4×4×4 wavevectors, with the long-ranged forces of the Born charges. Those forces are left out in cells 2, 5 and 6, where the filled and empty levels at that k-point, which may be a defect's, lie within 0.5 eV, and the levels there are smeared by 0.05 eV. A mode's diffusivity sums its couplings to the others by the heat flux, and we gave that sum's delta function a Gaussian's standard deviation of 0.31 to 0.32 meV, which is four spacings of the lower half of the modes. The modes have Bose–Einstein statistics, and the structure is frozen at every temperature. Anharmonicity, the long free paths of sound waves, any electrons' heat and a film's interfaces are left out.", "known_error": "It usually reads low, and it failed its check on changes. For about 35 chalcogenide glasses and films at room temperature, it gave a median of about 0.75 of the measured value, and 0.6 to 1.15 for eight in ten. Most bulk selenides read about 0.7, as did Ge₂Sb₂Te₅, the best-measured film, while one laboratory's films and two Te-rich glasses mostly read high. It followed the changes among bulk Ge–Ga–Se glasses, but among like tellurides it did worse than assuming none. Other temperatures are unchecked, and many such glasses soften or crystallise below 600 K.", "numerical_tests": "In tests on about ten chalcogenide cells, another k-point moved the value at 300 K by up to 4%, and the recommended 500 eV by about 1% at most. Leaving out the Born charges' forces lowered it by 2 to 6%. VASP's force constants, with our own sum, gave 7% more in one cell. Twice the atoms moved GeSe₂'s by −1 ± 3%.", "cautions": ["Some of these results are doubtful; see the notes after them."], "at_300_k_w_per_m_k": 0.134, "its_standard_error_over_the_cells": 0.001, "by_cell_at_300_k_w_per_m_k": {"1": 0.128, "2": 0.136, "3": 0.135, "4": 0.138, "5": 0.137, "6": 0.133}, "thermal_diffusivity_at_300_k_mm2_per_s": 0.108, "by_temperature_w_per_m_k": {"100 K": 0.126, "150 K": 0.131, "200 K": 0.133, "250 K": 0.134, "300 K": 0.134, "400 K": 0.135, "500 K": 0.135, "600 K": 0.135}, "notes_on_the_results": {"cautions": ["In cells 2, 5 and 6, some interpolated modes away from Γ are imaginary, and are left out."]}}, "minimum_thermal_conductivity": {"method": "Cahill and Pohl's formula, for comparison, with the speeds of sound from Voigt's averages of VASP's r²SCAN+rVV10 elastic constants. For those a learned potential proposed how the ions follow a strain.", "known_error": "It reads high. For about 35 chalcogenides, the value at 300 K was a median 1.3 times the measured one, and 1.1 to 2.1 for eight in ten. Such cells' Young's moduli average about 14% under the measured ones, so the speeds are probably a little low.", "longitudinal_and_transverse_speeds_km_per_s": [2.1, 1.12], "at_300_k_w_per_m_k": 0.24, "at_high_temperature_w_per_m_k": 0.24}, "thermodynamics": {"method": "Our harmonic sums over the same r²SCAN+rVV10 modes of our DFT code, at constant volume.", "known_error": "They weren't checked against measurements. They leave out anharmonicity, expansion, the glass transition and the configurational entropy.", "heat_capacity_j_per_g_k": {"100 K": 0.199, "150 K": 0.227, "200 K": 0.24, "250 K": 0.247, "300 K": 0.25, "400 K": 0.254, "500 K": 0.256, "600 K": 0.257}, "vibrational_entropy_at_300_k_j_per_k_and_mole_of_atoms": 46.1, "zero_point_energy_mev_per_atom": 21.9}, "vibrations": {"method": "Our sums over the same harmonic r²SCAN+rVV10 modes and Allen–Feldman diffusivities of our DFT code, with the cells pooled. A participation ratio is 1 where all atoms share a mode's energy equally.", "known_error": "They weren't checked against measurements. In four cells of various glasses, VASP's wavenumbers agreed within about 5 cm⁻¹ (root mean square). So small a cell describes the lowest band poorly, and overstates a localised mode's participation ratio.", "columns": ["per cent of the modes", "their mean diffusivity in mm²/s", "per cent of the conductivity at 300 K", "their mean participation ratio at Γ", "per cent of the infrared intensity at Γ, by the Born charges of cells 1, 3 and 4"], "by_wavenumber_per_cm": {"0 to 20": [3.9, 0.427, 15.8, 0.41, 0.7], "20 to 40": [11.7, 0.251, 28.1, 0.46, 3.3], "40 to 60": [13.4, 0.177, 22.6, 0.45, 5.8], "60 to 80": [12.7, 0.127, 15.3, 0.42, 5.7], "80 to 100": [10.6, 0.088, 8.8, 0.36, 6.6], "100 to 120": [7.6, 0.051, 3.6, 0.25, 7.5], "120 to 140": [4.7, 0.024, 1.1, 0.13, 5.1], "140 to 160": [3.8, 0.019, 0.7, 0.09, 6.9], "160 to 180": [4.5, 0.015, 0.6, 0.07, 7.9], "180 to 200": [5.3, 0.018, 0.9, 0.09, 14.5], "200 to 220": [6.7, 0.017, 1.0, 0.1, 15.3], "220 to 240": [6.1, 0.015, 0.8, 0.11, 9.7], "240 to 260": [6.2, 0.013, 0.7, 0.1, 7.9], "260 to 280": [2.6, 0.006, 0.1, 0.06, 2.8], "280 to 300": [0.1, 0.0, 0.0, 0.03, 0.2]}}, "dielectric_response": {"method": "Perturbation theory in r²SCAN+rVV10 by our DFT code, on one shifted k-point, with the ions' part from the harmonic modes at Γ. One soft mode can dominate that part in a cell, so these are medians over cells 1, 3 and 4.", "known_error": "These weren't checked against measurements, and defect levels in a quenched cell's gap can inflate them. In 99 chalcogenide cells the electronic constant was a median 6% above that of a method in VASP, and the static one 9%. In cells 1, 3 and 4, the program warned that the k-points may be too few for this response.", "electronic_dielectric_constant": 12.0, "static_dielectric_constant": 23.3, "mean_born_charges_e": {"As": 1.88, "Se": -1.26, "Te": 0.05}}, "run_times": ["r²SCAN+rVV10 relaxation, perturbation theory with a field and Allen–Feldman sums in our DFT code, 3 runs (100 atoms): 1,357 to 3,277 s each on 16 vCPUs (AMD EPYC).", "r²SCAN+rVV10 relaxation, perturbation theory and Allen–Feldman sums in our DFT code, 3 runs (100 atoms): 1,271 to 3,544 s each on 16 vCPUs (AMD EPYC)."]}